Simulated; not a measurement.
{"material": "amorphous Si₂₃As₁₁Se₅₈Te₈", "nominal_atomic_percent": {"As": 11.0, "Se": 58.0, "Si": 23.0, "Te": 8.0}, "how_its_cells_were_made": "A learned potential (a NEP) cooled 6 melts of about 100 atoms (starting temperature 1200 K) at 0.7 K/ps, under 0.3 GPa, and another, PET-MAD, annealed them. VASP, in r²SCAN+rVV10 without spin, then relaxed each glass's atoms and volume at 0 K. The melts were cooled under a load, which was chosen to bring six trial glasses near their measured densities. So fast a quench leaves more disorder than a real glass has, and the composition may really crystallise or unmix.", "cell": "Number 4 of 6. One cell's values scatter about the glass's.", "atoms_in_the_cell": {"As": 12, "Se": 59, "Si": 23, "Te": 8}, "structure": {"method": "A learned potential's quench, last relaxed in r²SCAN+rVV10 by our DFT code.", "cubic_cell_side_angstrom": 14.897, "positions_angstrom": {"As": [[10.24, 13.1, 11.35], [9.06, 8.09, 12.92], [0.45, 8.03, 6.64], [5.88, 6.34, 8.3], [12.63, 13.0, 6.95], [4.62, 14.64, 3.52], [2.2, 9.0, 8.23], [1.17, 5.69, 7.1], [14.75, 7.52, 10.25], [0.82, 4.97, 13.4], [6.13, 13.8, 14.57], [7.74, 1.41, 2.05]], "Se": [[11.28, 0.89, 3.32], [4.6, 2.84, 9.86], [8.52, 13.59, 8.08], [0.15, 12.26, 12.31], [12.21, 8.18, 1.64], [3.07, 14.34, 10.68], [8.72, 3.63, 2.47], [10.45, 7.19, 4.97], [11.58, 12.78, 13.35], [6.33, 11.96, 5.86], [13.38, 4.71, 13.02], [7.4, 4.74, 11.3], [13.28, 9.29, 12.8], [2.43, 0.57, 4.28], [5.41, 8.11, 6.75], [4.42, 9.46, 1.03], [1.61, 1.09, 7.68], [1.28, 3.32, 0.24], [5.44, 11.74, 9.44], [9.43, 10.13, 6.94], [4.3, 5.56, 12.88], [5.18, 12.07, 13.05], [10.86, 2.43, 12.34], [9.38, 3.0, 8.91], [14.67, 2.78, 3.55], [2.88, 8.75, 4.42], [6.69, 8.03, 13.46], [2.2, 8.92, 12.82], [11.57, 0.26, 7.16], [11.42, 4.1, 5.16], [5.29, 6.45, 3.26], [13.6, 7.32, 8.15], [8.66, 1.67, 5.55], [5.24, 0.24, 7.56], [8.43, 11.52, 11.45], [14.38, 0.95, 12.9], [14.12, 6.37, 4.22], [13.22, 2.78, 9.75], [14.08, 13.37, 8.82], [1.49, 3.8, 11.36], [8.09, 1.68, 14.56], [9.77, 12.97, 4.55], [0.76, 10.51, 0.69], [14.38, 13.56, 5.33], [6.83, 0.05, 11.07], [9.58, 9.83, 14.49], [12.51, 4.46, 1.39], [8.27, 6.52, 7.95], [12.62, 9.91, 4.85], [10.94, 5.76, 10.43], [2.01, 6.92, 1.22], [5.68, 7.93, 10.11], [2.5, 12.57, 7.44], [9.12, 10.1, 3.13], [4.25, 1.84, 13.21], [8.73, 6.79, 1.54], [0.66, 9.75, 9.87], [3.12, 5.11, 5.81], [11.68, 11.42, 10.16]], "Si": [[14.2, 2.87, 1.29], [12.37, 7.83, 3.9], [6.29, 13.11, 7.83], [3.72, 3.59, 11.83], [3.21, 14.52, 8.39], [10.36, 9.46, 4.97], [10.03, 2.68, 4.01], [2.36, 8.94, 0.2], [11.12, 3.45, 10.3], [13.06, 4.4, 3.59], [9.97, 8.67, 1.53], [8.57, 12.15, 6.31], [6.45, 12.68, 11.3], [4.16, 7.03, 5.18], [13.12, 2.63, 12.06], [0.4, 10.25, 13.36], [0.67, 13.93, 7.2], [8.9, 5.14, 9.61], [4.71, 0.93, 11.17], [12.9, 11.45, 12.07], [6.11, 6.54, 11.85], [3.69, 7.85, 2.45], [10.32, 0.15, 5.28]], "Te": [[2.29, 6.59, 9.4], [8.77, 14.18, 14.19], [6.53, 12.63, 1.89], [9.78, 5.97, 14.28], [5.26, 2.07, 2.43], [1.13, 14.82, 2.19], [3.54, 13.17, 1.69], [13.06, 0.84, 0.17]]}}, "density": {"method": "The volume that VASP's r²SCAN+rVV10 gave after the learned potential's quench.", "known_error": "It was about 4% under the measured density in 32 chalcogenide glasses and films.", "g_per_cm3": 3.63}, "thermal_conductivity": {"method": "Calculated by the harmonic theory of Allen and Feldman, in r²SCAN+rVV10 without spin, by our plane-wave PAW DFT code. That relaxed the cell's atoms again at its volume, to 0.003 eV/Å, and found its force constants by perturbation theory, at 300 eV and Γ. They were interpolated to 4×4×4 wavevectors. The long-ranged forces of the Born charges are left out in this cell, where the filled and empty levels at that k-point, which may be a defect's, lie within 0.5 eV, and the levels there are smeared by 0.05 eV. A mode's diffusivity sums its couplings to the others by the heat flux, and we gave that sum's delta function a Gaussian's standard deviation of 0.43 meV, which is four spacings of the lower half of the modes. The modes have Bose–Einstein statistics, and the structure is frozen at every temperature. Anharmonicity, the long free paths of sound waves, any electrons' heat and a film's interfaces are left out.", "known_error": "It usually reads low, and it failed its check on changes. For about 35 chalcogenide glasses and films at room temperature, it gave a median of about 0.75 of the measured value, and 0.6 to 1.15 for eight in ten. Most bulk selenides read about 0.7, as did Ge₂Sb₂Te₅, the best-measured film, while one laboratory's films and two Te-rich glasses mostly read high. It followed the changes among bulk Ge–Ga–Se glasses, but among like tellurides it did worse than assuming none. Other temperatures are unchecked, and many such glasses soften or crystallise below 600 K.", "cautions": ["Some of these results are doubtful; see the notes after them."], "at_300_k_w_per_m_k": 0.136, "along_x_y_and_z_at_300_k_w_per_m_k": [0.166, 0.101, 0.142], "by_temperature_w_per_m_k": {"100 K": 0.12, "150 K": 0.128, "200 K": 0.132, "250 K": 0.135, "300 K": 0.136, "400 K": 0.138, "500 K": 0.139, "600 K": 0.139}, "notes_on_the_results": {"cautions": ["In this cell, some interpolated modes away from Γ are imaginary, and are left out."]}}, "run_times": ["r²SCAN+rVV10 relaxation, perturbation theory and Allen–Feldman sums in our DFT code (102 atoms): 988 s on 16 vCPUs (Intel Xeon)."]}